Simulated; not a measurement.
{"formula": "Ni5O8", "space_group": "R-3m", "property": "band gap", "method": {"name": "HSE06, without phonons or spin–orbit coupling", "program": "dft", "known_error": "In our tests on 44 magnetic insulators of 3d metals, HSE06 missed the measured gap, mostly an edge of absorption, by 0.7 eV on average, and was usually too wide."}, "notes": ["The least direct gap is taken within one spin.", "Coordinates of k are in the reciprocal axes of the conventional cell.", "The remaining notes are on the crystal's structure and ground state.", "r²SCAN+U can choose the wrong magnetic order, or give one to a crystal that really has none."], "structure": {"cell": {"a": 5.65, "c": 14.461}, "sites": [["Ni", "3a", 0, 0, 0], ["Ni", "3b", 0, 0, 0.5], ["Ni", "9d", 0.5, 0, 0.5], ["O", "6c", 0, 0, 0.2322], ["O", "18h", 0.1537, 0.8463, 0.0973]], "relaxed_in": "r²SCAN+U (U = 2.4 eV on Ni)", "starting_structure": "a calculated one, made by putting other elements into a structure from the Materials Project or the Crystallography Open Database and relaxing it with the learned potential PET-OMat"}, "values": {"band_gap_eV": 2.04, "gap_type": "between opposite spins", "valence_top_at": "zone-boundary point k = (0, 0, 1.5)", "conduction_bottom_at": "zone-boundary point k = (0, 0.5, 1)", "least_direct_gap_eV": 2.26, "least_direct_gap_at": "zone-boundary point k = (0, 0.5, 1)", "sizes_of_the_largest_moments_within_atomic_spheres_μB": {"Ni": 1.7}}, "ground_state": {"method": "r²SCAN+U", "program": "dft", "energy_above_hull_meV_per_atom": 59, "band_gap_eV": 0.94, "magnetic_order": "ferrimagnetic"}, "notes_on_the_results": {"notes": ["The valence top is in the spin of the negative moments, and the conduction bottom in the other.", "The remaining notes are on the crystal's structure and ground state.", "Its opposed Ni moments are equal, as in an antiferromagnet, and it counts as ferrimagnetic only because no symmetry relates their sites."]}, "run_times": {"this_property": ["HSE06 single point with band energies (13 atoms, 4×4×4 k-mesh, bands at 1 k-point, spin-polarised): 23 s on 16 vCPUs (Intel Xeon 6975P-C)."]}}